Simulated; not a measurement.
{"formula": "HgCd7Te8", "space_group": "F-43m", "property": "point defect", "of": {"defect": "Te on Hg's site"}, "method": {"name": "HSE06 supercell at one k-point, with the atoms relaxed from where r²SCAN+rVV10 left them after a search in PBEsol, and corrected for its size, with r²SCAN+rVV10's changes of energy in a larger supercell of 128 atoms", "program": "VASP 6.6.1, with our DFT code for the band gap and the permittivities, and pydefect 0.10.1 for the correction", "known_error": "This sort of defect wasn't checked systematically, but donors' levels deeper than 0.1 eV were 0.3 eV from measured ones on average, and anion vacancies' 0.5 eV; those tests had no larger supercell and no relaxation in the hybrid."}, "notes": ["Charges from +4 to 0 were calculated, in a supercell of 64 atoms whose images lie 13.0 Å apart. There, at one mean-value k-point, away from Γ, VASP relaxed 19 defect structures with PBEsol, and then, with r²SCAN+rVV10, the best at each charge that the defect held. A relaxation stops, often at its first step in the second functional, once it is predicted to gain under 4 meV more in the first or 8 meV in the second, and that gain is counted. One that runs out of steps may have up to 50 meV left. The size correction (after Kumagai and Oba) uses a static permittivity of 11.7.", "Only the nearest neighbours are listed, so longer bonds may be left out.", "The remaining notes are on the crystal's structure and ground state.", "Without spin–orbit coupling, a narrow gap in r²SCAN+rVV10 of a compound of Sb, Te, Hg or Tl can be too wide as well as too narrow.", "With spin–orbit coupling a gap in r²SCAN+rVV10 is usually too narrow, so it needn't be nearer the real one than the gap without."], "caution": "Some of these results are doubtful; see the notes after them.", "values": {"host_band_gap_eV": 1.28, "stable_charges": [2, 1, 0], "further_charges_may_be_stable": true, "transition_levels": [{"charges": "+2/+1", "above_valence_band_eV": 0.24, "below_conduction_band_eV": 1.04}, {"charges": "+1/0", "above_valence_band_eV": 0.36, "below_conduction_band_eV": 0.91}], "capture_of_a_carrier": {"charge_before": 1, "captures": "electron", "zero_phonon_line_eV": 0.91, "relaxation_energy_eV": 0.39, "mean_phonon_energy_meV": 14, "huang_rhys_factor": 26.6, "classical_barrier_to_nonradiative_capture_eV": 0.18, "emission_peak_if_radiative_eV": 0.53, "emission_width_at_300_K_eV": 0.34}}, "structure": {"cell": {"a": 13.037}, "sites": [["Hg", "4a", 0, 0, 0], ["Cd", "4b", 0.5, 0.5, 0.5], ["Cd", "24g", 0.0003, 0.25, 0.25], ["Te", "16e", 0.375, 0.375, 0.375], ["Te", "16e", 0.8747, 0.8747, 0.8747]], "relaxed_in": "r²SCAN+rVV10", "starting_structure": "an ordered model of a disordered alloy, made by putting other elements into a structure from the Materials Project or the Crystallography Open Database and relaxing it with the learned potential PET-OMat"}, "ground_state": {"method": "r²SCAN+rVV10", "program": "our DFT code", "energy_above_hull_meV_per_atom": 2, "magnetic_order": "none"}, "notes_on_the_results": {"notes": ["VASP then relaxed the perfect cell and three of the defect's structures in HSE06, on the same lattice but without dispersion forces. The perfect cell's atoms moved by up to 0.01 Å, which gained 0.01 eV, and the defect's structures were given the same moves beforehand. The valence-band top is the perfect cell's highest level, moved by r²SCAN's step from its k-point to the true top, and the gap of 1.3 eV is HSE06's by our DFT code. These values leave out spin–orbit coupling, which narrows the ground state's gap by 0.25 eV.", "With r²SCAN+rVV10, VASP also relaxed the states that are stable or nearly so in a larger supercell, of 128 atoms whose images lie 18.4 Å apart, and corrected them likewise. That changed their energies by +0.04 eV at +2, +0.13 eV at +1 and +0.06 eV at 0. HSE06 wasn't run in that cell, and its energies at those charges are given the same changes.", "As the Fermi level rises through the gap, the defect's charge goes from +2 to +1, then 0. (+2/+1) lies 0.24 eV above the valence-band top and 1.04 eV below the conduction-band bottom. (+1/0) lies 0.36 eV above the valence-band top and 0.91 eV below the conduction-band bottom. No negative state was found to be stable in the gap.", "Counting from the valence-band top, the study from r²SCAN+rVV10's energies, in the same gap, has (+2/+1) at 0.17 eV; (+1/0) at 0.40 eV.", "At a charge of +2, it has 4 Te at 2.83 to 2.94 Å, where Hg had 4 Te at 2.82 Å. At a charge of +1, with one unpaired electron and 84% of the atoms' spin on two Te, it has 4 Te at 2.91 to 3.36 Å, where Hg had 4 Te at 2.82 Å, and lies 0.7 Å off the site. At a charge of 0, it has 3 Te at 2.90 Å, where Hg had 4 Te at 2.82 Å (of which 1 Te is now 3.75 Å away), and lies 1.1 Å off the site.", "The defect's own relaxation in HSE06 gained 0.02 eV at +2, 0.02 eV at +1 and 0.04 eV at 0.", "At a charge of +1 the defect can capture an electron from the conduction-band bottom, which frees 0.91 eV. The atoms then move, by 6.0 amu^½ Å in mass-weighted distance, and give 0.39 eV to phonons, so the emission peaks at 0.53 eV. Of that relaxation, 0.05 eV is the correction for the cell's size, mostly for the ions' polarisation beyond it. The motion and its forces are only those within the cell. By the forces that set off that motion, the phonons' mean energy is 14 meV, and so the Huang–Rhys factor is 27. That makes the band 0.18 eV wide at half its height in the cold, and 0.34 eV at 300 K. The two states' parabolas cross 0.18 eV up, which is the classical barrier to capture without light. Any error in HSE06's gap passes into these energies. Stiff modes rule the phonons' mean energy, so the Huang–Rhys factor is a lower bound. In our one test, HSE06 put the emission of C in GaN 0.6 eV too low.", "No run was made at a negative charge, since the search stops where PBEsol shows no level of the defect's own for more electrons, so such a state isn't ruled out. That near the valence-band top, and at so high a charge, (+2/+1) may not lie in the gap at all, given the error of the correction for the cell's size.", "The charge +1 is stable by only 0.06 eV, which is within this method's error, so it may not be stable at all.", "The remaining notes are on the crystal's structure and ground state.", "The ground state's band edges weren't searched for again with spin–orbit coupling, so its gap with that may be too wide."]}, "run_times": {"this_property": ["Our DFT code, r²SCAN single point, 2 runs (16 atoms): 5 s (16 k-points) and 16 s (4×4×4 k-mesh) on 4 vCPUs (AMD EPYC).", "Our DFT code, r²SCAN single point with band energies (16 atoms, 4×4×4 k-mesh, bands at 20 k-points): 15 s on 16 vCPUs (AMD EPYC).", "Our DFT code, r²SCAN single point with band energies, 2 runs (16 atoms, 4×4×4 k-mesh): 23 s (bands at 2 k-points) and 26 s (bands at 4 k-points) on 4 vCPUs (AMD EPYC).", "Our DFT code, HSE06 single point with band energies (16 atoms, 3×3×3 k-mesh, bands at 1 k-point): 93 s on 16 vCPUs (AMD EPYC).", "Our DFT code, r²SCAN DFPT Γ-point phonons, permittivity and Born charges with their ground state (16 atoms, 4×4×4 k-mesh, further k-points of its own for the field's response): 3.0 min on 16 vCPUs (AMD EPYC).", "pydefect, finite-size charge corrections, 21 runs: 2 to 4 s each on 4 vCPUs, summing to 50 s.", "Its runs, timed or not, include those on the perfect crystal, and the semilocal search for the defect's structures."]}}